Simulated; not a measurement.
{"formula": "ScGa7N8", "space_group": "Cm", "property": "point defect", "of": {"defect": "Si on Ga's site", "site": ["Ga", "4b", 0.2518, 0.2526, 0.5012]}, "method": {"name": "DD-RSH-CAM supercell at one k-point, with the atoms relaxed from where r²SCAN left them after a search in PBEsol, and corrected for its size, with r²SCAN's changes of energy in a larger supercell of 128 atoms", "program": "VASP 6.6.1, with our DFT code for the band gap and the permittivities, and pydefect 0.10.1 for the correction", "known_error": "Seventeen donors' levels were 0.19 eV from measured ones on average, but the six deeper than 0.1 eV were 0.4 off and the worst 1.7; those tests had no larger supercell and no relaxation in the hybrid."}, "notes": ["Only the nearest neighbours are listed, so longer bonds may be left out. An element's sites are numbered in the order in which the structure lists them.", "A shallow level's depth isn't the hybrid's own, since the model takes its mass and permittivity from the study in r²SCAN.", "The remaining notes are on the crystal's structure and ground state.", "The gap in r²SCAN is typically 20 to 30% too narrow, by our tests."], "caution": "Some of these results are doubtful; see the notes after them.", "structure": {"cell": {"a": 10.434, "b": 6.445, "c": 7.64, "beta": 133}, "sites": [["Sc", "2a", 0, 0, 0], ["Ga", "2a", 0.0884, 0, 0.6671], ["Ga", "2a", 0.504, 0, 0.0043], ["Ga", "2a", 0.5812, 0, 0.6645], ["Ga", "4b", 0.2518, 0.2526, 0.5012], ["Ga", "4b", 0.338, 0.248, 0.1709], ["N", "2a", 0.1984, 0, 0.9997], ["N", "2a", 0.2771, 0, 0.6679], ["N", "2a", 0.6937, 0, 0.0023], ["N", "2a", 0.7623, 0, 0.6538], ["N", "4b", 0.027, 0.2599, 0.1763], ["N", "4b", 0.4406, 0.2518, 0.5021]], "relaxed_in": "r²SCAN", "starting_structure": "an ordered model of a disordered alloy, made by putting other elements into a structure from the Materials Project or the Crystallography Open Database and relaxing it with the learned potential PET-OMat"}, "values": {"host_band_gap_eV": 3.76, "stable_charges": [1, 0], "transition_levels": [{"charges": "+1/0", "above_valence_band_eV": 3.74, "below_conduction_band_eV": 0.03, "kind": "shallow donor"}]}, "ground_state": {"method": "r²SCAN", "program": "our DFT code", "energy_above_hull_meV_per_atom": 71, "magnetic_order": "none"}, "notes_on_the_results": {"notes": ["Charges from +1 to −1 were calculated, in a supercell of 64 atoms whose images lie 10.0 Å apart. There, at one mean-value k-point, away from Γ, VASP relaxed 37 defect structures with PBEsol, and then, with r²SCAN, the best at each charge that the defect held. A relaxation stops, often at its first step in the second functional, once it is predicted to gain under 4 meV more in the first or 8 meV in the second, and that gain is counted. One that runs out of steps may have up to 50 meV left. The size correction (after Kumagai and Oba) uses a static permittivity of 10.1 to 11.2 by axis. Each of three sites of Ga had its own search through the charges. The numbers here are for the site Ga4, on which the defect costs least in r²SCAN, to within 0.05 eV, at a charge of +1. Of the five sites that Ga has, only three were calculated.", "VASP then relaxed the perfect cell and two of the defect's structures in DD-RSH-CAM, on the same lattice. The perfect cell's atoms moved by up to 0.01 Å, which gained 0.01 eV, and the defect's structures were given the same moves beforehand. The valence-band top is the perfect cell's highest level, moved by r²SCAN's step from its k-point to the true top, and the gap of 3.8 eV is DD-RSH-CAM's by our DFT code. DD-RSH-CAM's share of exact exchange falls from 100% at short range to 18% at long range, which is the inverse of the crystal's electronic permittivity, and is half way between at 0.3 Å.", "With r²SCAN, VASP also relaxed the states that are stable or nearly so in a larger supercell, of 128 atoms whose images lie 12.3 Å apart, and corrected them likewise. That changed their energies by +0.03 eV at +1. DD-RSH-CAM wasn't run in that cell, and its energies at those charges are given the same changes.", "As the Fermi level rises through the gap, the defect's charge goes from +1 to 0. (+1/0) is shallow: no deeper state of its electron was found, and a hydrogen-like model with a calculated band mass of 0.21 free-electron masses binds it by roughly 0.026 eV. No negative state was found to be stable in the gap.", "Counting from the valence-band top, the study from r²SCAN's energies, in HSE06's gap of 3.4 eV, has (+1/0) shallow, about 0.026 eV from the conduction-band bottom by a hydrogen-like model.", "At a charge of +1, it has 4 N at 1.75 to 1.80 Å, where Ga had 4 N at 1.93 to 1.97 Å.", "In DD-RSH-CAM some of the charge is in a band at a charge of 0, so that state is left out.", "The defect's own relaxation in DD-RSH-CAM gained 0.01 eV at +1.", "At a charge of −1 the extra electrons spread widely from each of the search's usual starting structures that settled in PBEsol, whose conduction band lies too low. So four distorted starting structures were relaxed again at a k-point where that band lies 0.95 eV higher. The lowest structure that kept those electrons localised was relaxed in r²SCAN at the usual k-point, but gave no such state there. A DX centre isn't ruled out.", "The levels on the other sites are only for information, and are from r²SCAN's energies in the first supercell, counted from HSE06's valence-band top. On Ga5 it costs 0.12 eV more in mid-gap, and has (+1/0) shallow, about 0.026 eV from the conduction-band bottom by a hydrogen-like model. On Ga1 it costs 0.23 eV more in mid-gap, and has (+1/0) shallow, about 0.026 eV from the conduction-band bottom by a hydrogen-like model.", "These further numbers aren't settled. A state at a charge of 0 isn't counted, since some of the charge is in a band. If it is counted, then by DD-RSH-CAM's own states, at +1 and 0, (+1/0) lies 0.54 eV inside the conduction band. The energy of so spread an electron depends on the cell. At its one k-point, the perfect crystal's lowest empty level lies 1.18 eV above the conduction-band bottom, and the electron gains up to 0.35 eV by exchange with itself."]}, "run_times": {"this_property": ["Our DFT code, r²SCAN DFPT permittivity and Born charges with their ground state (16 atoms, 96 k-points, further k-points of its own for the field's response): 75 s on 4 vCPUs (AMD EPYC 9R45).", "Our DFT code, RPA@r²SCAN dielectric matrix at one q-point with its ground state (16 atoms, 3 k-points, 784 empty bands, 150 eV screening cutoff): 13 s on 16 vCPUs (AMD EPYC).", "Our DFT code, DD-RSH-CAM single point (16 atoms, 45 k-points): 45 s on 16 vCPUs (AMD EPYC).", "Our DFT code, DD-RSH-CAM's screened stand-in single point with band energies (16 atoms, 45 k-points, bands at 5 k-points): 69 s on 16 vCPUs (AMD EPYC).", "Our DFT code, r²SCAN single point (16 atoms, 45 k-points): 11 s on 4 vCPUs (Intel Xeon 6975P-C).", "Our DFT code, HSE06 single point with band energies (16 atoms, 45 k-points, bands at 5 k-points): 92 s on 16 vCPUs (AMD EPYC).", "Our DFT code, r²SCAN single point with band energies (16 atoms, 100 k-points, bands at 4 k-points): 21 s on 4 vCPUs (AMD EPYC).", "Our DFT code, r²SCAN DFPT Γ-point phonons, permittivity and Born charges with their ground state (16 atoms, 96 k-points, further k-points of its own for the field's response): 2.6 min on 4 vCPUs (AMD EPYC 9R45).", "pydefect, finite-size charge corrections, 38 runs: 1 to 3 s each on 4 vCPUs, summing to 82 s.", "Its runs, timed or not, include those on the perfect crystal, and the semilocal search for the defect's structures."]}}